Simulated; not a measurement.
{"formula": "InSn2S3", "space_group": "Immm", "property": "orbital make-up of the electronic states", "method": {"name": "r²SCAN, with Löwdin's projections of the states", "program": "our DFT code", "known_error": "In our tests on 61 crystals, our DFT code and VASP agreed within 0.05 eV on a centre and 1 point on a share nine times in ten, but another choice of orbitals often changes a share by 10 to 60% of itself, and typically moves a centre by 0.1 eV, or by 0.3 for an early metal's d and 0.7 for a metal's p."}, "notes": ["Our DFT code projects the states on free atoms' orbitals, made orthogonal by Löwdin's method, and our own script averages over energy, so counts and shares are approximate.", "A shell's centre is the mean energy of the middle 80% of its filled states, over all its element's atoms, and its marks are the means around their 10% and 90% points. Its count includes its share of the bonds, so a formally empty shell has one too.", "Energies are from the Fermi level, and states are counted down to −17 eV. A shell may have gaps between its marks, so its centre is a mean and needn't be a level. Weight in a distant band can pull a mark far out, and the centre too.", "Densities of states are of both spins, and are converged to about 5%, except beside narrow peaks and in dips. Those at the Fermi level are averaged over about 0.1 eV, so beside a steep edge they take in its tail.", "The rest of the states lies in shells that aren't named, such as most elements' outer s, or in no orbital, as between the atoms.", "These states are calculated without spin–orbit coupling, which would split In 5p and Sn 5p."], "structure": {"cell": {"a": 4.064, "b": 5.731, "c": 12.289}, "sites": [["In", "2a", 0, 0, 0], ["Sn", "4i", 0, 0, 0.3322], ["S", "2d", 0.5, 0, 0.5], ["S", "4j", 0.5, 0, 0.164]], "relaxed_in": "r²SCAN", "starting_structure": "a calculated one from the Alexandria database"}, "values": {"filled_shells": {"In 5s": {"electrons_per_atom": 1.4, "centre_eV": -4.32, "lower_mark_eV": -8.6, "upper_mark_eV": -0.3}, "In 5p": {"electrons_per_atom": 1.3, "centre_eV": null, "lower_mark_eV": null, "upper_mark_eV": -1.9}, "Sn 5s": {"electrons_per_atom": 1.9, "centre_eV": -6.11, "lower_mark_eV": -9.4, "upper_mark_eV": -1.1}, "Sn 5p": {"electrons_per_atom": 1.6, "centre_eV": null, "lower_mark_eV": null, "upper_mark_eV": -1.5}, "S 3p": {"electrons_per_atom": 4.6, "centre_eV": -3.87, "lower_mark_eV": -6.9, "upper_mark_eV": -1.6}}, "states_at_the_fermi_level_per_eV_per_atom": 0.22, "mean_states_per_eV_per_atom_in_ranges_from_the_fermi_level": {"−1.5 to 0 eV": 0.32, "−0.3 to 0 eV": 0.25, "0 to 0.3 eV": 0.26, "0 to 1.5 eV": 0.22}, "shares_at_the_fermi_level_percent": {"S 3p": 32, "In 5s": 32, "Sn 5p": 17, "In 5p": 6, "Sn 5s": 5, "the rest": 8}, "states_at_the_fermi_level_per_eV_per_atom_of_its_element": {"In 5s": 0.42, "In 5p": 0.082, "Sn 5s": 0.034, "Sn 5p": 0.11, "S 3p": 0.14}}, "ground_state": {"method": "r²SCAN", "program": "our DFT code", "energy_above_hull_meV_per_atom": 146, "magnetic_order": "none"}, "notes_on_the_results": {"notes": ["Part of In 5p lies far down, among the s bands, which pull its lower mark down to −14.0 eV, and can pull its centre too, which comes out at −6.60 eV, so neither is given as a value.", "Part of Sn 5p lies far down, among the s bands, which pull its lower mark down to −13.7 eV, and can pull its centre too, which comes out at −5.20 eV, so neither is given as a value.", "Within 1.5 eV of the Fermi level the density of states, per eV and atom and averaged over about 0.1 eV, is highest (0.45) at the upper end of that range. Within 1.5 eV of the Fermi level it is lowest (0.034) at +0.75 eV."]}, "run_times": {"this_property": ["Our DFT code, r²SCAN single point with density of states (6 atoms, 9×9×9 k-mesh, 17×17×17 k-mesh for the density of states): 21 s on 16 vCPUs (AMD EPYC)."]}}